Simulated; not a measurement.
{"formula": "Ba2ErCu3O6", "space_group": "P4/mmm", "property": "relaxed structure and formation energy", "method": {"name": "r²SCAN+U (U = 3 eV on Cu)", "program": "our DFT code", "known_error": "On oxides, oxysalts and halides of mono- and divalent Cu in our tests, each left out of the fit of its elements' energies, it missed measured formation enthalpies by 0.02 eV per atom on average. Its competing phases and elements may have used one too. Put on one zero, their energies agreed within 0.13 meV per atom in nine of ten, but about one magnetic run in fifty ended in another state."}, "notes": ["A learned potential took the relaxation's first steps, and DFT finished it. No distortion of lower symmetry was looked for, except any that an order of spins or orbitals brings, so the crystal may be unstable against one.", "The hull is built from a list of measured and predicted phases of these elements, in the same method. Most of those were relaxed by a learned potential and then loosely by DFT, which in a few left the potential's cell as it was.", "The energies of the metals with a U, and of O₂, F₂ and Cl₂, each have a shift that is fitted to measured formation enthalpies.", "A label such as Cu1 counts that element's sites, in the structure's order.", "Our list of phases has no other structure of this formula, so none was compared.", "Er is calculated as trivalent, with its 4f electrons held in the core, so their moment and levels are left out. Its PAW file is pslibrary's, regenerated with an added f projector that was set by agreement with VASP.", "Holding 4f in the core leaves false steps in formation energy from one lanthanide to the next. In our tests against measurement, and relative to La₂O₃, the sesquioxides in plain r²SCAN are bound too weakly by 0.4 eV for each Pr, 0.25 for Nd and 0.1 for Sm, and too strongly by up to 0.1 for Tb to Er and 0.2 for Tm. Gd's and Lu's, with 4f in the valence, are 0.15 and 0.2 too weak on that scale. The steps are smaller in alloys. The energy above the hull mostly cancels these steps. A frozen 4f shell overstates the lanthanides' contraction. In our r²SCAN tests against measured cells, insulators' volumes were typically 2% too large with Pr or Nd and 1 to 2% too small with Dy to Tm, against 0.5% too large with Y, La or Lu.", "Its gap is called direct or indirect in the zone of the magnetic cell, which is twice as large as the crystal's primitive cell and folds its bands.", "In our tests on ten oxides and oxychlorides of divalent Cu, the gap in r²SCAN with a U missed measured ones by 0.4 eV on average, and was from 1.0 too narrow to 0.4 too wide.", "r²SCAN+U can choose the wrong magnetic order, or give one to a crystal that really has none."], "caution": "Some of these results are doubtful; see the notes after them.", "structure": {"cell": {"a": 3.841, "c": 11.858}, "sites": [["Ba", "2g", 0, 0, 0.3044], ["Er", "1a", 0, 0, 0], ["Cu", "1d", 0.5, 0.5, 0.5], ["Cu", "2h", 0.5, 0.5, 0.1354], ["O", "2h", 0.5, 0.5, 0.3472], ["O", "4i", 0, 0.5, 0.1181]], "relaxed_in": "r²SCAN+U (U = 3 eV on Cu)", "before_relaxation": {"source": "a calculated one from the Open Quantum Materials Database", "space_group": "P4/mmm", "cell": {"a": 3.832, "c": 11.831}, "sites": [["Ba", "2g", 0, 0, 0.3064], ["Er", "1a", 0, 0, 0], ["Cu", "1d", 0.5, 0.5, 0.5], ["Cu", "2h", 0.5, 0.5, 0.1371], ["O", "2h", 0.5, 0.5, 0.3482], ["O", "4i", 0, 0.5, 0.1193]]}}, "values": {"formation_energy_eV_per_atom": -2.21, "energy_above_hull_meV_per_atom": 0, "band_gap_eV": 0.91, "gap_is_direct": false, "least_direct_gap_eV": 1.54, "density_g_per_cm3": 6.92, "volume_Å3_per_atom": 14.58, "magnetic_order_without_4f_moments": "antiferromagnetic", "kind_of_order_is_decided_in_this_method": true, "net_moment_without_4f_moments_μB_per_formula_unit": 0.0, "dimensions_of_bonding": 3, "is_polar": false, "nearest_neighbours_Å": {"Cu–O": 1.81, "Er–O": 2.38, "Ba–O": 2.76}, "neighbours": {"Ba": "8 O (4 at 2.76 and 4 at 2.93 Å)", "Er": "8 O at 2.38 Å [ErO₈ cube]", "Cu1": "2 O at 1.81 Å (180° apart)", "Cu2": "5 O (4 at 1.93 and 1 at 2.51 Å)", "O1": "2 Cu at 1.81 and 2.51 Å and 4 Ba at 2.76 Å", "O2": "2 Cu at 1.93 Å (168° apart), 2 Er at 2.38 Å and 2 Ba at 2.93 Å"}, "shortest_distances_of_other_pairs_Å": {"Er–Cu": 3.15, "Cu–Cu": 3.21, "Ba–Cu": 3.38, "Ba–Er": 3.61, "Ba–Ba": 3.84, "Er–Er": 3.84}, "lowest_mixture_of_other_formulas": [{"formula": "BaEr2CuO5", "space_group": "Pnma", "share_of_atoms": 0.375, "formation_energy_eV_per_atom": -3.128, "structure_is_from": "the Materials Project"}, {"formula": "BaCuO2", "space_group": "Cmcm", "share_of_atoms": 0.333, "formation_energy_eV_per_atom": -1.914, "structure_is_from": "the Materials Project"}, {"formula": "BaCu2O2", "space_group": "I4_1/amd", "share_of_atoms": 0.208, "formation_energy_eV_per_atom": -1.573, "structure_is_from": "the Materials Project"}, {"formula": "CuO", "space_group": "C2/c", "share_of_atoms": 0.083, "formation_energy_eV_per_atom": -0.813, "structure_is_from": "the Materials Project"}], "energy_above_that_mixture_meV_per_atom": -4}, "notes_on_the_results": {"notes": ["The formation energy is relative to bcc Ba, hcp Er (taken without spin, though weak 5d moments would lower it by about 20 meV per atom), Cu's fitted energy and O₂'s fitted energy.", "The relaxed crystal is itself among the listed phases, one built by analogy with a form of Ba₂SmCu₃O₆.", "Occupations of the d shells' natural orbitals, out of 1 for each spin, with U = 3 eV on Cu: Cu1, 1.00 × 4, 0.85 in both spins; Cu2, majority 1.00 × 3, 0.98, 0.97 and minority 1.00 × 3, 0.97, 0.43.", "The electrons with a U may settle in several states, and this is the lowest that a search found in this cell."]}, "run_times": {"relaxation_and_ground_state": ["The learned potential PET-OMat, first guess at the structure, which DFT may not use (12 atoms): 10 s on 4 vCPUs (AMD EPYC).", "Our DFT code, r²SCAN+U single point, 15 runs: from 12 s (12 atoms, 144 k-points, light settings) to 41 s (24 atoms, 72 k-points, spin-polarised, light settings) on 4 vCPUs (AMD EPYC), summing to 6.7 min.", "Our DFT code, r²SCAN+U single point, 4 runs (spin-polarised): from 15 s (24 atoms, 72 k-points, light settings) to 39 s (12 atoms, 486 k-points) on 16 vCPUs (AMD EPYC), summing to 91 s.", "Our DFT code, r²SCAN+U search for the lowest filling of the orbitals, 2 runs (spin-polarised, light settings): 23 s (24 atoms, 8 k-points) and 53 s (12 atoms, 16 k-points) on 4 vCPUs (AMD EPYC).", "Our DFT code, r²SCAN+U relaxation, 2 runs (spin-polarised): 21 s (12 atoms, 196 k-points, 7 steps) and 31 s (24 atoms, 64 k-points, 6 steps) on 16 vCPUs (AMD EPYC).", "Our DFT code, r²SCAN+U single point with band energies, 2 runs (24 atoms, 100 k-points, spin-polarised): 20 s (bands at 9 k-points) and 55 s (bands at 59 k-points) on 16 vCPUs (AMD EPYC).", "Together these used 91 vCPU-minutes."]}}